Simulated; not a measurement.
{"formula": "ZnMnSn2O6", "space_group": "R3", "property": "band gap", "method": {"name": "HSE06, without phonons or spin–orbit coupling, but for the values that name the coupling", "program": "dft", "known_error": "In our tests on eight chalcogenides of divalent manganese, HSE06 missed the measured gap by 0.3 eV on average, and was about 1 eV too narrow in the one oxide."}, "notes": ["Whether the gap is direct is judged in the zone of the magnetic cell, which is twice as large as the crystal's primitive cell and folds its bands.", "That is with the moments along c, and is only an estimate, since a magnet's band edges may be other states in the two methods.", "The remaining notes are on the crystal's structure and ground state.", "r²SCAN+U can choose the wrong magnetic order, or give one to a crystal that really has none."], "values": {"band_gap_eV": 2.13, "gap_type": "direct", "least_direct_gap_eV": 2.13, "band_gap_with_spin_orbit_eV": 2.13, "sizes_of_the_largest_moments_within_atomic_spheres_μB": {"Mn": 4.21}}, "structure": {"cell": {"a": 5.34, "c": 14.278}, "sites": [["Zn", "3a", 0, 0, 0], ["Mn", "3a", 0, 0, 0.2718], ["Sn", "3a", 0, 0, 0.4848], ["Sn", "3a", 0, 0, 0.786], ["O", "9b", 0.0058, 0.6978, 0.3885], ["O", "9b", 0.0453, 0.3595, 0.5493]], "relaxed_in": "r²SCAN+U (U = 1.7 eV on Mn)", "starting_structure": "a calculated one, made by putting other elements into a structure from the Materials Project or the Crystallography Open Database and relaxing it with the learned potential PET-OMat"}, "ground_state": {"method": "r²SCAN+U", "program": "dft", "energy_above_hull_meV_per_atom": 33, "band_gap_eV": 1.21, "band_gap_with_spin_orbit_eV": 1.21, "magnetic_order": "antiferromagnetic"}, "notes_on_the_results": {"notes": ["Spin–orbit coupling doesn't change the gap in r²SCAN+U on this structure, and so is taken not to change HSE06's."]}, "run_times": {"this_property": ["HSE06 single point with band energies (20 atoms, 36 k-points, bands at 6 k-points, spin-polarised): 91 s on 16 vCPUs (AMD EPYC)."]}}